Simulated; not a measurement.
{"formula": "W4MoO12", "space_group": "P1", "property": "magnetic ground state among collinear orders", "method": {"name": "r²SCAN+U (U = 3 eV on W and 2.7 eV on Mo)", "program": "dft", "known_error": "On oxides and halides with a U in our tests, it told rightly whether a magnet has a net moment or is an antiferromagnet in 158 of 184, missed measured ordered moments by 0.3 μB on average, and gave an order to 10 of 11 that really have none. Its competing phases and elements may have used one too. Put on one zero, their energies agreed within 0.13 meV per atom in nine of ten, but about one magnetic run in fifty ended in another state."}, "notes": ["The moments are spins alone, and a site's is that within a sphere whose radius is about 0.4 of its atom's shortest bond. That holds only a third to three quarters of a 4d or 5d ion's spin.", "A label such as W7 counts that element's sites, in the structure's order.", "The values with spin–orbit coupling rest on a further run, with no atom moved and the spins started along c. All the others leave it out.", "The gap in r²SCAN+U may be too narrow, but a U on Mo or W can also open a gap in a crystal that is really a metal.", "The magnetic orders were compared without spin–orbit coupling, which is strong on W, and can change which is lowest.", "With a U, an order of the d orbitals can distort a crystal far more than it really does."], "caution": "Some of these results are doubtful; see the notes after them.", "structure": {"cell": {"a": 6.496, "b": 6.518, "c": 10.593, "alpha": 87.97, "beta": 87.74, "gamma": 71.73}, "sites": [["W", "1a", 0, 0, 0], ["W", "1a", 0.003, 0.0244, 0.4814], ["W", "1a", 0.2497, 0.2457, 0.7493], ["W", "1a", 0.2733, 0.2625, 0.2377], ["W", "1a", 0.4897, 0.5136, 0.5048], ["W", "1a", 0.5047, 0.5158, 0.9813], ["W", "1a", 0.7503, 0.7451, 0.2486], ["W", "1a", 0.7715, 0.763, 0.7377], ["Mo", "1a", 0.5021, 0.0166, 0.4929], ["Mo", "1a", 0.9977, 0.5012, 0.9987], ["O", "1a", 0.0303, 0.5322, 0.1941], ["O", "1a", 0.0434, 0.1699, 0.3406], ["O", "1a", 0.1429, 0.188, 0.0856], ["O", "1a", 0.1521, 0.0443, 0.8507], ["O", "1a", 0.1786, 0.1524, 0.5862], ["O", "1a", 0.2094, 0.7031, 0.0229], ["O", "1a", 0.295, 0.8073, 0.4662], ["O", "1a", 0.3248, 0.3578, 0.9062], ["O", "1a", 0.3472, 0.4654, 0.6467], ["O", "1a", 0.3584, 0.3303, 0.4051], ["O", "1a", 0.4667, 0.353, 0.1444], ["O", "1a", 0.4748, 0.9817, 0.2966], ["O", "1a", 0.5284, 0.0421, 0.7114], ["O", "1a", 0.5489, 0.6569, 0.8383], ["O", "1a", 0.6384, 0.6997, 0.5832], ["O", "1a", 0.6538, 0.553, 0.3452], ["O", "1a", 0.6811, 0.648, 0.0839], ["O", "1a", 0.7038, 0.2123, 0.5239], ["O", "1a", 0.8015, 0.3004, 0.9675], ["O", "1a", 0.8179, 0.8703, 0.4077], ["O", "1a", 0.8491, 0.9563, 0.1485], ["O", "1a", 0.863, 0.814, 0.9059], ["O", "1a", 0.9613, 0.8576, 0.6449], ["O", "1a", 0.9775, 0.4699, 0.7792]], "relaxed_in": "r²SCAN+U (U = 3 eV on W and 2.7 eV on Mo)", "starting_structure": "a calculated one from the Alexandria database"}, "values": {"magnetic_order": "antiferromagnetic", "kind_of_order_is_decided_in_this_method": true, "net_moment_μB_per_formula_unit": 0.0, "site_moments_μB": {"W7": [0.39, -0.39], "W3": [0.4, -0.4], "W2": [0.37, -0.37], "W6": [0.36, -0.36], "W5": [0.39, -0.39], "W1": [0.45, -0.45], "W4": [0.38, -0.38], "W8": [0.34, -0.34], "Mo2": [1.35, -1.35], "Mo1": [1.32, -1.32], "O9": [0.07, -0.07], "O16": [0.04, -0.04], "O4": [0.04, -0.04], "O11": [0.04, -0.04]}, "with_spin_orbit": {"sizes_of_spin_moments_μB": {"W": 0.37, "Mo": 1.33}}, "without_it_on_the_same_k_points": {"sizes_of_spin_moments_μB": {"W": {"from": 0.35, "to": 0.45}, "Mo": 1.33}}, "list_of_orders": [{"order": "parallel spins", "energy_meV_per_magnetic_atom": 0}, {"order": "the ground state's order (spins opposed in 3/8 of the Mo–W pairs at 3.26 Å, half of the W–W pairs at 3.63 Å and half at 3.83 Å)", "energy_meV_per_magnetic_atom": 2.7}, {"order": "spins opposed in 5/8 of the Mo–W pairs at 3.26 Å, half of the W–W pairs at 3.63 Å and half at 3.83 Å", "energy_meV_per_magnetic_atom": 5.4}, {"order": "Mo opposed to W (spins opposed in all of the Mo–W pairs at 3.26 Å, none of the W–W pairs at 3.63 Å and none at 3.83 Å)", "energy_meV_per_magnetic_atom": 20}]}, "ground_state": {"method": "r²SCAN+U", "program": "dft", "energy_above_hull_meV_per_atom": 127}, "notes_on_the_results": {"notes": ["By their coarse meshes of k-points, the list's energies can be several meV off.", "The crystal's relaxation began in space group I4/mmm with 17 atoms in the primitive cell, and didn't keep that symmetry.", "Spins are opposed in all of the Mo2–W6 pairs at 3.19 Å and in none of the Mo2–W4 pairs at 3.22 Å. The pairs that O bridges at over 140° are W–O–W at 3.65 Å (143 to 146°), half opposed; W–O–W at 3.82 Å (143 to 154°), 46% opposed; and W–O–W at 3.87 Å (149 to 151°), 2/3 opposed.", "This is the lowest state found from ten collinear starts. The list's distances and energies, per W or Mo atom, are from rougher runs with fewer k-points, on the structure to which parallel spins first relaxed. With the two compared states relaxed and with the full k-points, this state lies 14.4 meV per W or Mo atom below parallel spins. The list leaves out further states, from +5.7 up. In the list, the states at 0 and +20 are metals.", "This order ends lower than in the list, after a relaxation that shifts atoms by up to 0.17 Å.", "Parallel spins gain 11.9 meV per W or Mo atom by a distortion that changes the crystal's symmetry, to which an opposed order led, and the comparison allows for that.", "The electrons with a U may settle in several states, and this is the lowest that a search found in this cell. The orbitals with a U have less symmetry than the starting structure, and the atoms were free to follow.", "A U works against bonds between atoms of Mo or W, and favours moments in their place: in our tests with r²SCAN, it removed the pairs of MoO₂'s measured structure, and took the real La₂Mo₂O₇ from 9 to 67 meV per atom above the hull. Here such atoms have moments and lie near enough to bond, so those moments, the structure and any gap may be false, and the crystal may seem more stable than it is."]}}